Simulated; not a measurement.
{"formula": "Sr(OH)2", "space_group": "Pnma", "property": "point defect", "of": {"defect": "interstitial H"}, "method": {"name": "r²SCAN supercell at one k-point, searched from several starting structures in PBEsol, corrected for its size, and set against HSE06's band edges", "program": "VASP 6.6.1, with our DFT code for the band edges and the permittivity, and pydefect 0.10.1 for the correction", "known_error": "Hydrogen's levels were 0.07 eV from measured ones on average in eight semiconductors, though in wide gaps it came out deep where a shallow state is also seen; formation energies were 0.5 eV off for Schottky and Frenkel pairs, nearly all in halides, and a like calculation of neutral oxygen vacancies was 0.8 eV off."}, "notes": ["Charges from +1 to −1 were calculated, in a supercell of 80 atoms whose images lie 9.9 Å apart. There, at one mean-value k-point, away from Γ, VASP relaxed twelve defect structures with PBEsol, and then, with r²SCAN, the best at each charge that the defect held. A relaxation stops, often at its first step in the second functional, once it is predicted to gain under 4 meV more in the first or 8 meV in the second, and that gain is counted. One that runs out of steps may have up to 50 meV left. The size correction (after Kumagai and Oba) uses a static permittivity of 8.8 to 9.6 by axis.", "Only its likeliest places were calculated, so a lower one may have been missed. Only the nearest neighbours are listed, so longer bonds may be left out. HSE06 often makes so wide a gap too narrow, by a few tenths of an eV or, in the widest, by over 2 eV, so levels may lie further from one edge or both than is given, and one just inside the true gap may be missed. The edges' error also passes into the formation energies of charged states, and of those with a shallow or localised carrier.", "The remaining notes are on the crystal's structure and ground state.", "The gap in r²SCAN is typically 20 to 30% too narrow, by our tests."], "structure": {"cell": {"a": 9.833, "b": 3.915, "c": 6.041}, "sites": [["Sr", "4c", 0.1602, 0.25, 0.102], ["O", "4c", 0.3737, 0.25, 0.8706], ["O", "4c", 0.3939, 0.25, 0.3473], ["H", "4c", 0.4093, 0.25, 0.1885], ["H", "4c", 0.4717, 0.25, 0.8718]], "relaxed_in": "r²SCAN", "starting_structure": "a calculated one from the Materials Project"}, "values": {"host_band_gap_eV": 5.92, "stable_charges": [1, -1], "transition_levels": [{"charges": "+1/-1", "above_valence_band_eV": 3.99, "below_conduction_band_eV": 1.93}], "formation_energy_with_fermi_level_at_valence_band_top_eV": {"+1": -2.16, "-1": 5.82}, "formation_energy_with_fermi_level_in_mid_gap_eV": 0.8, "growth_for_these_energies": {"favours_the_defect": "most", "chemical_potentials_from_elements_at_0_K_eV": {"H": -0.71}, "in_equilibrium_with": ["H₂ gas at 1000 K and 1 bar"]}, "opposite_growth": {"chemical_potentials_from_elements_at_0_K_eV": {"H": -1.41}, "in_equilibrium_with": ["O₂ gas at 1000 K and 1 bar", "solid SrO from the Materials Project"], "adds_to_formation_energy_eV": 0.7}}, "ground_state": {"method": "r²SCAN", "program": "our DFT code", "energy_above_hull_meV_per_atom": 0, "magnetic_order": "none"}, "notes_on_the_results": {"notes": ["Aligned by the mean electrostatic potential, HSE06's valence-band top lies 0.83 eV below r²SCAN's, and its conduction-band bottom 0.34 eV above r²SCAN's, whose gap is 4.75 eV with the supercell's settings. Unless it is said below, a deep level stays put while those edges move, so its depth changes by that edge's shift.", "The level (+1/−1) takes more than one electron at once (negative U), and there the charge 0 lies 1.11 eV higher.", "At a charge of +1, it has 1 O at 1.03 Å. At a charge of −1, it has 3 H at 1.47 to 1.56 Å, and 2 H atoms have moved 0.8 Å towards it.", "With the Fermi level at the valence-band top, the formation energy is 2.94 eV at a charge of 0. By these runs that charge is never stable.", "H₂ and O₂ are taken as no richer than at 1000 K and 1 bar, and all else is at 0 K. Steam and hydrogen's other gaseous compounds are counted only as solids at 0 K, so in a crystal that hydrogen reduces easily the true formation energy is higher. With the Fermi level less than 2.16 eV above the valence-band top, or less than 0.10 eV below the conduction-band bottom, its energy is below zero, so it would form until it had pushed the Fermi level back.", "The remaining notes are on the crystal's structure and ground state.", "An estimate puts this formula's other structure higher. It rests on a stored DFT result in ABINIT's r²SCAN, shifted by a fit to the scale of our DFT code's r²SCAN. Only the shift depends on a structure that a learned potential relaxed."]}, "run_times": {"this_property": ["Our DFT code, r²SCAN single point (20 atoms, 40 k-points): 6 s on 4 vCPUs (Intel Xeon).", "Our DFT code, HSE06 single point with band energies (20 atoms, 30 k-points, bands at 2 k-points): 36 s on 16 vCPUs (AMD EPYC).", "Our DFT code, r²SCAN single point with band energies (20 atoms, 96 k-points, bands at 4 k-points): 15 s on 4 vCPUs (Intel Xeon).", "Our DFT code, r²SCAN DFPT Γ-point phonons, permittivity and Born charges with their ground state (20 atoms, 40 k-points, further k-points of its own for the field's response): 32 s on 16 vCPUs (AMD EPYC).", "pydefect, finite-size charge corrections, 19 runs: 2 to 3 s each on 4 vCPUs, summing to 46 s.", "Its runs, timed or not, include those on the perfect crystal, and any on an element, but not those behind its hull of competing phases."]}}